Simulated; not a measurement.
{"material": "amorphous Hf₄₆Si₃₆Zr₁₈ oxide", "family": "amorphous high-κ oxides", "design": {"base": "Hf", "second": "Si", "second_percent": 36, "third": "Zr", "third_percent": 18, "fourth": null, "fourth_percent": 0, "nitrogen": 0}, "nominal_atomic_percent": {"Hf": 15.33, "O": 66.67, "Si": 12.0, "Zr": 6.0}, "method": "One cell of this glass, which learned potentials quenched from the melt and DFT then relaxed. One cell's values scatter about the glass's. Springs kept the hot anions from pairing. So fast a quench leaves more disorder than a real glass has, and the composition may really crystallise or unmix. VASP then calculated the cells in r²SCAN+rVV10 at one k-point, without spin. A cell counts as relaxed if no force is over 0.15 eV/Å. A learned potential proposes how the ions follow a strain or a field, and directions in which it slides are pinned. That can leave one cell's modulus a fifth too high. The moduli are Voigt's averages, an upper bound. Neighbours are counted within 1.32 times the cation's usual distance to its three nearest anions, and their means are over the cations. The mean bond length averages each kind of bond's median. The formation energy is from the elements' crystals and molecules, whose runs had their own cutoff and k-meshes, with no correction. The electrons' responses are plain r²SCAN's. The spectrum is of independent electrons on a finer mesh, with the empty bands raised by HSE06's shift. Tauc's line is fitted where α is 30,000 to 200,000 per cm, and no gap is given where it ends well below the cells' lowest transitions. The index is at 633 nm, from ε∞ in a finite field, with that spectrum's dispersion.", "check_against_measurements": {"summary": "Against measurements on dense films and bulk glasses of oxides and oxynitrides, this method's mean error, and its root-mean-square error in a change, were: density 1% low and 5% (45 cases); Young's modulus 18% low and 21% (29 cases); index 1% high and 3% (34 cases); dielectric constant κ 3% low and 37% (76 cases); Tauc gap 13% low and 23% (31 cases, and 1 with no value). Over amorphous materials of all sorts, they were 1% high and 2% for 50 bond lengths, and 1% high and 13% for 53 coordination numbers. No formation energy or thermal conductivity was compared.", "properties": {"density": {"bar": "met", "least_change_taken_as_resolved": "12%"}, "Young's modulus": {"bar": "missed, with an error in a change of 21% (23% among films), against a bar of 11% and 64% for predicting no change", "least_change_taken_as_resolved": "26%"}, "refractive index": {"bar": "missed, with an error in a change of 4.1% among films, against a bar of 3.5% and 19% for predicting no change", "least_change_taken_as_resolved": "7%"}, "dielectric constant κ": {"bar": "missed, with an error in a change of 37% (45% among films), against a bar of 15% and 90% for predicting no change", "least_change_taken_as_resolved": "57%"}, "Tauc gap": {"bar": "missed, with an error in a change of 23%, against a bar of 9% and 39% for predicting no change", "least_change_taken_as_resolved": "26%"}, "mean bond length": {"bar": "missed, with an error in a change of 2.7% among films, against a bar of 2% and 22% for predicting no change", "least_change_taken_as_resolved": "4%"}, "mean coordination number": {"bar": "missed, with an error in a change of 13% (15% among films), against a bar of 10% and 69% for predicting no change", "least_change_taken_as_resolved": "17%"}}}, "atoms_in_the_cell": {"Hf": 15, "O": 66, "Si": 12, "Zr": 6}, "density_g_per_cm3": 6.245, "youngs_modulus_gpa": 120.175, "mean_coordination": 5.545, "mean_bond_length_angstrom": 1.987, "formation_energy_ev_per_atom": -3.402, "static_dielectric_constant": 13.355, "refractive_index": 1.917, "tauc_gap_ev": 5.538, "bulk_modulus_gpa": 92.278, "shear_modulus_gpa": 46.835, "electronic_dielectric_constant": 3.585, "hse06_gap_between_levels_at_gamma_ev": 5.371, "failures": [], "structure_from_the_learned_potential": {"cubic_cell_side_angstrom": 10.797, "positions_angstrom": {"Hf": [[3.098, 6.386, 10.501], [2.124, 9.589, 0.06], [7.125, 4.327, 3.615], [3.779, 4.06, 1.959], [2.331, 3.884, 5.506], [0.944, 1.771, 0.721], [6.357, 9.962, 3.202], [5.616, 3.751, 6.492], [6.81, 0.326, 8.749], [10.196, 10.123, 8.578], [2.191, 8.916, 5.171], [0.252, 4.968, 0.548], [6.491, 2.139, 0.99], [10.235, 7.25, 6.681], [0.736, 7.505, 2.712]], "O": [[9.51, 9.24, 6.53], [3.224, 10.545, 6.108], [7.694, 1.396, 10.365], [3.288, 3.792, 3.802], [3.533, 7.175, 8.189], [7.739, 5.963, 2.633], [5.301, 8.313, 2.885], [3.771, 4.99, 6.596], [7.135, 3.814, 10.355], [9.452, 6.416, 0.517], [10.329, 3.343, 1.548], [1.781, 5.107, 9.651], [8.319, 7.017, 7.458], [5.763, 3.731, 2.288], [9.987, 1.03, 1.595], [0.684, 5.837, 7.33], [3.364, 7.395, 5.561], [5.991, 4.665, 8.145], [2.878, 9.886, 8.827], [1.429, 8.523, 7.058], [2.896, 1.961, 9.232], [6.844, 2.139, 7.625], [2.686, 8.244, 3.156], [5.63, 7.099, 6.679], [8.969, 9.682, 10.227], [9.39, 6.073, 5.183], [1.977, 3.639, 0.997], [9.235, 3.844, 3.771], [2.881, 0.581, 0.555], [9.564, 8.043, 2.657], [0.748, 10.39, 4.49], [1.496, 3.405, 7.514], [7.27, 3.117, 5.408], [4.664, 5.153, 10.379], [3.667, 8.242, 0.712], [5.173, 0.69, 9.822], [6.008, 0.394, 1.73], [1.739, 1.928, 5.334], [7.134, 9.107, 8.627], [4.473, 2.588, 0.566], [9.221, 3.088, 7.264], [0.753, 4.629, 4.846], [10.662, 2.268, 9.925], [1.644, 1.431, 2.677], [7.782, 8.256, 1.017], [4.332, 2.032, 6.379], [1.793, 7.87, 9.718], [5.247, 0.239, 4.458], [7.447, 9.133, 4.873], [10.166, 8.064, 8.707], [5.759, 10.497, 6.988], [0.588, 7.765, 4.741], [3.928, 6.103, 1.943], [0.613, 0.413, 7.424], [0.564, 10.662, 10.255], [6.886, 6.416, 9.886], [10.185, 1.607, 3.984], [0.708, 9.15, 1.491], [7.886, 2.444, 2.466], [1.554, 6.44, 1.08], [10.228, 4.613, 9.353], [10.681, 5.674, 2.734], [8.8, 0.705, 8.304], [8.375, 10.384, 2.938], [5.793, 4.941, 4.906], [8.366, 0.868, 5.735]], "Si": [[0.986, 1.177, 4.084], [2.426, 8.418, 8.318], [0.811, 4.647, 8.392], [9.506, 2.418, 2.657], [6.181, 4.994, 9.724], [8.544, 7.039, 1.78], [3.981, 7.716, 2.257], [10.169, 5.098, 4.187], [8.092, 2.236, 6.513], [4.124, 6.598, 6.712], [3.879, 1.445, 10.377], [4.733, 0.432, 5.956]], "Zr": [[9.272, 10.282, 4.807], [8.369, 7.697, 9.654], [8.912, 2.742, 9.257], [2.232, 1.308, 7.454], [7.08, 8.383, 6.712], [9.5, 9.849, 1.301]]}}, "structure_relaxed_by_dft": {"cubic_cell_side_angstrom": 10.708, "positions_angstrom": {"Hf": [[3.041, 5.972, 0.124], [2.0, 9.111, 0.158], [7.05, 4.271, 3.5], [3.477, 3.655, 2.503], [2.081, 4.087, 5.845], [0.914, 1.625, 0.373], [6.377, 9.78, 3.103], [5.293, 3.747, 6.136], [6.795, 0.186, 8.783], [10.18, 9.898, 8.449], [2.211, 8.934, 5.091], [0.084, 5.183, 0.557], [6.292, 2.125, 0.959], [10.285, 7.188, 6.578], [0.569, 7.651, 2.707]], "O": [[9.436, 9.145, 6.521], [3.276, 10.349, 6.155], [7.679, 1.223, 10.408], [3.586, 3.662, 4.525], [3.999, 7.64, 7.689], [7.528, 5.981, 2.601], [5.15, 8.201, 3.124], [3.722, 5.17, 6.638], [6.914, 3.624, 10.13], [9.085, 6.563, 0.538], [10.367, 3.402, 1.401], [1.525, 5.075, 9.668], [8.35, 6.9, 7.3], [5.55, 3.586, 2.379], [9.984, 1.106, 1.459], [0.737, 5.495, 7.083], [3.293, 7.261, 5.184], [5.962, 4.474, 7.833], [2.76, 9.869, 8.815], [1.543, 8.34, 6.982], [2.576, 1.767, 9.567], [6.926, 1.936, 7.672], [2.528, 8.286, 3.07], [5.771, 7.09, 6.092], [8.978, 9.239, 10.136], [9.481, 5.993, 5.112], [2.082, 4.378, 1.184], [9.158, 3.837, 3.651], [2.864, 0.129, 0.739], [9.325, 8.13, 2.652], [1.044, 10.525, 4.282], [1.494, 3.268, 7.691], [7.025, 2.926, 5.279], [4.555, 5.004, 10.066], [3.694, 7.944, 0.83], [5.115, 0.799, 9.811], [5.918, 0.384, 1.733], [1.725, 2.059, 5.465], [7.126, 8.891, 8.555], [4.138, 2.387, 0.867], [9.073, 3.106, 7.152], [0.926, 4.558, 4.397], [10.573, 2.306, 9.652], [1.997, 2.035, 2.735], [7.332, 8.516, 1.422], [4.361, 1.829, 6.56], [2.259, 7.548, 9.506], [5.267, 0.172, 4.447], [7.582, 9.083, 4.725], [10.306, 7.798, 8.6], [5.852, 10.273, 6.935], [0.408, 8.037, 4.739], [3.744, 5.908, 2.239], [0.657, 0.312, 7.272], [0.571, 10.51, 10.129], [6.812, 6.218, 9.67], [10.293, 1.729, 3.79], [0.514, 9.333, 1.589], [7.871, 2.537, 2.22], [1.229, 6.922, 0.914], [9.895, 4.669, 9.25], [10.475, 5.783, 2.601], [8.792, 0.553, 8.371], [8.35, 10.582, 2.968], [5.812, 5.021, 4.761], [8.543, 0.889, 5.694]], "Si": [[1.193, 1.446, 4.037], [2.667, 8.372, 8.18], [0.652, 4.527, 8.416], [9.498, 2.468, 2.489], [6.039, 4.84, 9.409], [8.204, 7.194, 1.832], [3.896, 7.541, 2.43], [10.148, 5.052, 4.029], [7.966, 2.203, 6.399], [4.241, 6.722, 6.358], [3.745, 1.179, 10.557], [4.784, 0.329, 5.958]], "Zr": [[9.385, 10.216, 4.7], [8.366, 7.384, 9.342], [8.675, 2.673, 9.113], [2.286, 1.168, 7.542], [7.126, 8.373, 6.543], [9.237, 9.915, 1.241]]}}, "run_times": ["melt and quench on the learned potential PET-MAD-S 1.6 (with VASP's single points, to correct its pressure), 6 runs (99 to 102 atoms): 6,435 to 7,850 s each on 4 vCPUs (AMD EPYC).", "r²SCAN+rVV10 relaxation in VASP, 6 runs (99 to 102 atoms): 323 to 2,052 s each on 16 vCPUs (AMD EPYC, Intel Xeon).", "r²SCAN response to a field in VASP, 4 runs (99 to 102 atoms): 1,899 to 3,934 s each on 16 vCPUs (AMD EPYC).", "r²SCAN+rVV10 force constants in VASP, 4 runs (99 to 102 atoms): 661 to 867 s each on 16 vCPUs (AMD EPYC).", "r²SCAN+rVV10 elastic constants in VASP, 6 runs (99 to 102 atoms): 770 to 1,209 s each on 16 vCPUs (AMD EPYC, Intel Xeon).", "HSE06 levels in VASP, 4 runs (99 to 102 atoms): 173 to 305 s each on 16 vCPUs (AMD EPYC, Intel Xeon).", "r²SCAN optical spectrum in VASP, 4 runs (99 to 102 atoms): 730 to 966 s each on 16 vCPUs (AMD EPYC)."]}